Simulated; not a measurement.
{"material": "amorphous SiO₂/largely crystalline HfO₂ with an oxide layer of 50% Ce and 50% Gd", "family": "dipole layers between amorphous silica and largely crystalline hafnia", "design": {"dopant": "Ce", "codopant": "Gd", "share": 50}, "added_cations_1e14_per_cm2": {"Ce": 3.63, "Gd": 3.63}, "method": "Learned potentials made this structure. NEP89 quenched the two films, and PET-MAD relaxed them, and then, with every mass set to 25 u, melted the middle of the stack at 5000 K, held it at 3200 K for 4.5 ps, cooled it to 1400 K in 9 ps and then to 100 K, and relaxed it. r²SCAN in VASP at 420 eV (PAW, Γ point, dipole correction) then relaxed it for up to 12 steps, towards 0.12 eV/Å. Atoms tagged 0 stayed where the potentials put them, and those tagged 2 moved as one body. A threshold shift is the vacuum step of a blank, which is the same stack with a layer of HfO₂, less this stack's. The learned potential is poor for open 4f shells, so it melted Y in place of Gd, and only the DFT relaxation tells the two apart. There Gd is trivalent, with its 4f electrons held in the core, so their levels are left out of the gap. Our DFT code has no PAW file of Eu, Gd or Yb with 4f in the core, so VASP calculated these cells. The undoped ones are our DFT code's.", "check_against_measurements": "This method missed its check: for six elements, differences between mean shifts were 0.32 V off, where 0.25 was allowed and predicting no change gives 0.44. That supports a large change's direction, and not its size. The other quantities are unchecked. No measured shift was compared for Ce. Measured with Gd alone, in other stacks: about −0.35 V from a cap of unknown dose, though +0.11 V without the gate's silicon overlayer (Caraveo-Frescas et al., Applied Physics Letters, 2012).", "limits": "There is no silicon channel, gate metal or fixed charge, and the layer was put at the interface by hand. The potentials have no explicit long-range electrostatics. PET-MAD's energies favour large dipoles more than r²SCAN's do, so it probably exaggerates differences between layers. The slab's free faces can set its gap. The melt's height is fixed by an assumed volume for each oxide, which the added thickness mostly repeats.", "note": "This is one small glass. Its step scatters from glass to glass by 0.6 to 1.2 V, depending on the layer, so only the mean of many is a prediction. A state's shares are of its weight inside VASP's PAW spheres, and another division would give other shares.", "zero_of_the_shifts": "The blank only adds HfO₂ to HfO₂, which should shift nothing, yet its vacuum step lies 0.26 ± 0.05 V from that of the stack with no layer, for an unknown cause. So the zero of these shifts is unsure by about that much, and those from the blank were mostly more negative than the measured ones.", "threshold_shift_of_all_cells_V": {"mean": -0.372, "standard_error": 0.061, "cells": 125, "mean_from_the_stack_with_no_layer": -0.116}, "r2SCAN": {"vacuum_step_hafnia_less_silica_eV": -1.642, "slab_gap_eV": 0.617, "highest_filled_state_shares": {"Si": 0.02, "O": 0.98, "Hf": 0.0, "Ce": 0.0, "Gd": 0.0}, "lowest_empty_state_shares": {"Si": 0.0, "O": 0.03, "Hf": 0.01, "Ce": 0.97, "Gd": 0.0}, "threshold_shift_V": -0.44, "largest_force_left_eV_per_angstrom": 0.172, "dopants": {"Ce": {"effective_coordination_number": 4.94, "oxygen_bond_angstrom": 2.251, "share_of_its_oxygens_on_Si": 0.27, "share_of_its_oxygens_on_Hf": 0.68}, "Gd": {"effective_coordination_number": 5.21, "oxygen_bond_angstrom": 2.288, "share_of_its_oxygens_on_Si": 0.43, "share_of_its_oxygens_on_Hf": 0.52}}, "Si_O_Si_bridges": 41, "oxygens_on_one_Si": 14, "O_O_bonds": 0}, "structure_from_the_learned_potentials": {"cell_angstrom": [10.5, 10.5, 29.0], "elements": "Si Si Si O O Si O Si O O O O O Si O Si O Si O O O Si O O Si O O O O O Si Si Si O Si Si O Si O O O O Si O Si O O O O O Si Si O O O Si Si O O O Si O O Si O O O O O O O O Hf O O O Hf O O O O O O O O O O O Hf Hf O O O O Hf O Hf Hf Hf Hf Hf O O O O Hf O Hf O Hf Hf O O O O Hf O O Hf O Hf Hf Hf O O Hf Hf O Hf Hf O O O O Hf O O O O O O O O O O O Ce O O O O O O Gd Ce O O O Gd O O Ce Gd Ce Gd O", "tags": "1000001001111010101000100000111111001100000110100011111111101111011010001222122122122221111112211121212112121222112111222112211122122121112212211111111111111111111111", "positions_angstrom": [[4.599, 6.542, 11.728], [4.351, 6.326, 8.593], [2.448, 8.462, 7.744], [2.838, 4.144, 5.904], [7.627, 9.33, 5.046], [5.653, 1.527, 7.493], [5.201, 0.688, 8.78], [7.677, 0.293, 5.741], [6.146, 0.677, 6.174], [0.03, 5.997, 14.611], [6.489, 2.486, 11.22], [4.07, 6.343, 10.195], [4.282, 7.966, 12.416], [7.079, 5.138, 5.846], [8.172, 4.817, 12.296], [1.261, 4.443, 6.154], [1.34, 3.586, 10.504], [0.442, 7.311, 6.095], [6.217, 6.339, 11.794], [1.574, 8.473, 6.36], [0.241, 3.421, 5.353], [9.214, 2.897, 5.669], [0.004, 9.303, 12.513], [8.537, 1.519, 5.01], [8.112, 7.9, 5.676], [5.745, 7.101, 8.434], [7.882, 7.853, 7.297], [10.353, 6.924, 7.545], [9.503, 3.919, 9.538], [0.191, 3.663, 15.735], [0.211, 7.341, 9.125], [9.251, 8.654, 11.585], [7.572, 6.247, 12.734], [0.65, 5.964, 9.833], [7.291, 6.694, 8.286], [4.309, 4.074, 6.582], [2.676, 0.264, 16.657], [1.212, 10.412, 15.961], [3.362, 9.729, 8.092], [4.557, 2.524, 6.895], [8.149, 4.062, 5.285], [8.451, 0.153, 7.158], [8.473, 1.536, 8.027], [9.738, 8.159, 10.126], [3.702, 0.148, 9.379], [7.405, 5.312, 7.438], [1.453, 8.366, 9.012], [3.285, 7.091, 7.658], [7.002, 2.208, 8.097], [9.685, 7.836, 5.242], [4.119, 9.525, 12.03], [0.753, 4.584, 14.496], [7.907, 6.256, 9.683], [3.838, 5.443, 12.6], [1.027, 0.426, 14.367], [1.142, 10.479, 12.772], [1.394, 2.883, 11.957], [8.662, 1.192, 9.567], [0.788, 1.362, 12.012], [4.376, 4.826, 8.017], [3.525, 4.184, 13.555], [7.166, 6.464, 14.28], [0.454, 3.663, 13.122], [0.529, 4.414, 9.362], [0.984, 4.418, 7.773], [2.902, 2.983, 12.594], [2.806, 1.228, 9.986], [9.368, 2.627, 7.267], [8.313, 7.154, 16.703], [7.318, 6.586, 5.112], [1.026, 5.926, 5.516], [5.529, 4.662, 5.657], [6.208, 2.757, 19.798], [3.819, 6.406, 22.168], [6.306, 1.16, 23.927], [3.819, 9.906, 22.169], [6.455, 9.85, 19.76], [6.349, 6.406, 21.97], [1.102, 6.402, 21.991], [5.778, 1.272, 15.541], [6.306, 4.658, 23.924], [3.507, 1.152, 23.988], [8.367, 9.765, 15.069], [8.746, 8.154, 23.99], [1.061, 4.653, 23.947], [6.306, 8.163, 23.92], [9.076, 2.899, 22.175], [4.852, 3.607, 14.227], [1.162, 9.973, 19.919], [6.497, 6.592, 19.904], [7.307, 3.52, 18.346], [3.81, 6.577, 16.337], [5.615, 4.801, 16.517], [6.348, 9.913, 21.966], [2.358, 6.403, 23.57], [7.574, 1.16, 19.714], [1.228, 6.213, 19.765], [6.329, 6.653, 16.091], [10.194, 1.151, 22.47], [9.171, 0.92, 18.353], [7.599, 9.904, 23.555], [5.26, 8.236, 20.376], [1.103, 9.904, 21.989], [5.651, 8.522, 15.907], [4.833, 2.655, 18.123], [2.358, 2.902, 23.57], [2.92, 6.823, 18.927], [10.191, 4.651, 22.473], [0.213, 8.053, 20.305], [7.599, 6.404, 23.557], [2.358, 9.903, 23.571], [9.076, 9.902, 22.173], [7.965, 1.926, 13.641], [5.026, 1.074, 20.258], [6.351, 2.902, 21.967], [0.903, 2.961, 19.849], [2.179, 4.335, 19.146], [5.643, 6.835, 18.133], [7.599, 2.9, 23.556], [3.506, 8.153, 23.986], [4.937, 4.656, 22.451], [6.417, 2.982, 16.53], [9.096, 7.931, 18.584], [1.103, 2.898, 21.988], [3.822, 2.905, 22.171], [3.728, 0.879, 18.352], [6.849, 10.152, 16.212], [8.22, 6.03, 19.077], [4.936, 8.157, 22.449], [4.939, 1.156, 22.45], [7.79, 8.278, 20.101], [1.062, 8.155, 23.947], [8.745, 4.65, 23.988], [0.095, 6.481, 18.143], [10.192, 8.154, 22.472], [10.44, 4.69, 20.412], [5.292, 10.118, 18.042], [2.624, 9.94, 12.508], [1.063, 1.155, 23.947], [8.749, 1.15, 23.989], [7.956, 1.446, 16.807], [9.076, 6.403, 22.178], [3.505, 4.655, 23.985], [8.011, 9.611, 11.499], [2.876, 9.545, 19.055], [10.336, 1.087, 20.328], [7.642, 4.102, 10.362], [5.38, 4.703, 20.173], [2.38, 4.629, 14.614], [10.293, 9.697, 18.507], [10.019, 2.827, 18.411], [5.268, 0.019, 12.55], [0.945, 8.825, 15.931], [6.81, 0.443, 10.487], [9.206, 4.723, 17.441], [0.053, 0.857, 16.62], [8.781, 7.392, 12.565], [2.211, 1.419, 19.522], [9.621, 7.926, 14.871], [4.377, 9.549, 10.421], [8.067, 3.89, 15.82], [3.628, 8.248, 17.314], [5.808, 1.938, 13.316], [9.423, 1.958, 14.883], [4.055, 5.057, 18.105], [7.828, 9.636, 18.018]]}, "structure_after_r2SCAN": {"cell_angstrom": [10.5, 10.5, 29.0], "elements": "Si Si Si O O Si O Si O O O O O Si O Si O Si O O O Si O O Si O O O O O Si Si Si O Si Si O Si O O O O Si O Si O O O O O Si Si O O O Si Si O O O Si O O Si O O O O O O O O Hf O O O Hf O O O O O O O O O O O Hf Hf O O O O Hf O Hf Hf Hf Hf Hf O O O O Hf O Hf O Hf Hf O O O O Hf O O Hf O Hf Hf Hf O O Hf Hf O Hf Hf O O O O Hf O O O O O O O O O O O Ce O O O O O O Gd Ce O O O Gd O O Ce Gd Ce Gd O", "tags": "1000001001111010101000100000111111001100000110100011111111101111011010001222122122122221111112211121212112121222112111222112211122122121112212211111111111111111111111", "positions_angstrom": [[4.58, 6.486, 11.712], [4.351, 6.326, 8.593], [2.448, 8.462, 7.744], [2.838, 4.144, 5.904], [7.627, 9.33, 5.046], [5.653, 1.527, 7.493], [5.258, 0.626, 8.764], [7.677, 0.293, 5.741], [6.146, 0.677, 6.174], [-0.124, 5.898, 14.501], [6.286, 2.634, 11.017], [4.027, 6.28, 10.194], [4.202, 7.887, 12.415], [7.079, 5.138, 5.846], [8.088, 4.74, 12.235], [1.261, 4.443, 6.154], [1.584, 3.604, 10.399], [0.442, 7.311, 6.095], [6.197, 6.365, 11.677], [1.574, 8.473, 6.36], [0.241, 3.421, 5.353], [9.214, 2.897, 5.669], [-0.066, 9.319, 12.329], [8.537, 1.519, 5.01], [8.112, 7.9, 5.676], [5.745, 7.101, 8.434], [7.882, 7.853, 7.297], [10.353, 6.924, 7.545], [9.642, 3.846, 9.626], [-0.074, 3.494, 15.437], [0.233, 7.32, 9.102], [9.198, 8.591, 11.464], [7.551, 6.206, 12.599], [0.69, 5.967, 9.841], [7.291, 6.694, 8.286], [4.309, 4.074, 6.582], [2.513, 0.425, 16.347], [1.069, 10.468, 15.714], [3.362, 9.729, 8.092], [4.557, 2.524, 6.895], [8.149, 4.062, 5.285], [8.451, 0.153, 7.158], [8.473, 1.536, 8.027], [9.702, 8.15, 10.011], [3.783, 0.09, 9.382], [7.405, 5.312, 7.438], [1.469, 8.356, 9.019], [3.285, 7.091, 7.658], [7.002, 2.208, 8.097], [9.685, 7.836, 5.242], [4.061, 9.433, 11.968], [0.59, 4.482, 14.327], [7.935, 6.241, 9.665], [3.928, 5.367, 12.673], [0.873, 0.451, 14.135], [1.091, 10.465, 12.577], [1.518, 2.861, 11.827], [8.679, 1.231, 9.579], [0.86, 1.365, 11.804], [4.376, 4.826, 8.017], [3.454, 4.197, 13.663], [7.108, 6.46, 14.122], [0.511, 3.692, 12.868], [0.619, 4.413, 9.367], [0.984, 4.418, 7.773], [2.98, 2.951, 12.636], [3.005, 1.188, 10.124], [9.368, 2.627, 7.267], [8.12, 7.222, 16.434], [7.318, 6.586, 5.112], [1.026, 5.926, 5.516], [5.529, 4.662, 5.657], [6.02, 2.709, 19.438], [3.627, 6.352, 21.792], [6.115, 1.106, 23.551], [3.628, 9.852, 21.794], [6.23, 9.787, 19.409], [6.157, 6.353, 21.594], [0.91, 6.348, 21.615], [5.635, 1.212, 15.187], [6.114, 4.604, 23.548], [3.315, 1.098, 23.612], [8.249, 9.803, 14.831], [8.554, 8.1, 23.614], [0.869, 4.599, 23.571], [6.114, 8.109, 23.544], [8.884, 2.845, 21.8], [4.701, 3.584, 14.475], [0.942, 9.931, 19.554], [6.241, 6.55, 19.539], [7.171, 3.41, 18.028], [3.843, 6.529, 15.876], [5.747, 4.87, 16.455], [6.156, 9.859, 21.59], [2.166, 6.349, 23.195], [7.336, 1.092, 19.398], [0.998, 6.152, 19.386], [6.098, 6.718, 15.822], [10.002, 1.097, 22.095], [8.94, 0.881, 18.056], [7.407, 9.85, 23.179], [5.018, 8.197, 20.041], [0.911, 9.85, 21.614], [5.415, 8.582, 15.55], [4.656, 2.613, 17.772], [2.166, 2.848, 23.194], [2.626, 6.781, 18.406], [9.999, 4.597, 22.097], [0.007, 7.988, 19.945], [7.407, 6.35, 23.182], [2.166, 9.85, 23.195], [8.884, 9.848, 21.798], [7.714, 1.683, 13.113], [4.807, 1.037, 19.908], [6.159, 2.848, 21.592], [0.689, 2.915, 19.486], [1.955, 4.296, 18.806], [5.383, 6.982, 17.818], [7.407, 2.846, 23.181], [3.314, 8.099, 23.611], [4.746, 4.602, 22.075], [6.173, 2.937, 16.195], [8.858, 7.874, 18.297], [0.911, 2.844, 21.612], [3.63, 2.851, 21.796], [3.54, 0.856, 18.068], [6.655, 10.124, 15.914], [7.941, 5.97, 18.697], [4.744, 8.103, 22.073], [4.747, 1.102, 22.075], [7.544, 8.202, 19.784], [0.87, 8.101, 23.572], [8.553, 4.596, 23.612], [-0.172, 6.396, 17.803], [10.0, 8.1, 22.097], [10.231, 4.639, 20.048], [5.069, 10.087, 17.705], [2.551, 9.842, 12.414], [0.871, 1.101, 23.572], [8.557, 1.096, 23.613], [7.71, 1.392, 16.527], [8.884, 6.349, 21.802], [3.313, 4.601, 23.61], [7.89, 9.442, 11.425], [2.62, 9.504, 18.624], [10.118, 1.041, 19.967], [7.681, 4.06, 10.238], [5.168, 4.666, 19.787], [2.216, 4.579, 14.623], [10.042, 9.639, 18.193], [9.806, 2.788, 18.061], [5.172, -0.035, 12.495], [0.979, 8.844, 15.712], [6.845, 0.496, 10.551], [8.925, 4.638, 17.073], [-0.192, 0.783, 16.345], [8.813, 7.303, 12.444], [1.98, 1.354, 19.2], [9.52, 7.895, 14.716], [4.37, 9.401, 10.369], [7.848, 3.671, 15.379], [3.388, 8.242, 16.877], [5.456, 2.011, 13.046], [9.058, 1.775, 14.559], [3.831, 5.021, 17.68], [7.599, 9.59, 17.732]]}, "run_times": ["melt and quench of 2 cells with the learned potential PET-MAD, 64 runs (166 atoms): 2,301 to 6,951 s each on 4 vCPUs (AMD EPYC, Intel Xeon).", "r²SCAN relaxation in VASP, 128 runs (166 atoms): 1,410 to 22,341 s each on 16 vCPUs (AMD EPYC, Intel Xeon).", "HSE06 single point in VASP, 4 runs (166 atoms): 1,555 to 2,785 s each on 16 vCPUs (AMD EPYC, Intel Xeon)."]}